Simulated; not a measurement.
{"formula": "C6H6CdN8O4", "space_group": "C2/c", "property": "electric field gradients and quadrupole couplings", "method": {"name": "r²SCAN+rVV10", "program": "dft", "known_error": "In our tests on 74 crystals, 83 quadrupole couplings of various elements lay typically 10% from the measured ones, and within 25% four times in five, though small ones can be far off."}, "notes": ["The gradients are for atoms at rest. Vzz is the tensor's principal value of largest size. A coupling is the size of eQVzz/h, for the isotope's tabulated quadrupole moment Q (Stone, IAEA, INDC(NDS)-0833, 2021). A site's number counts its element's sites in the structure's order.", "Our tests had no ²H, and no ¹⁴N in a molecule. Where water or a CH₃, NH₃ or NH₄ group turns, a measured coupling is an average, and can be far smaller.", "The remaining notes are on the crystal's structure and ground state.", "The gap in r²SCAN+rVV10 is typically 20 to 30% too narrow, by our tests."], "structure": {"cell": {"a": 14.634, "b": 8.61, "c": 9.43, "beta": 117.33}, "sites": [["Cd", "4e", 0, 0.0374, 0.25], ["C", "8f", 0.0334, 0.2341, 0.5482], ["C", "8f", 0.0882, 0.3557, 0.6789], ["C", "8f", 0.2241, 0.106, 0.245], ["O", "8f", 0.0337, 0.1541, 0.9377], ["O", "8f", 0.0573, 0.2278, 0.4369], ["N", "8f", 0.1629, 0.4736, 0.055], ["N", "8f", 0.1747, 0.0231, 0.3056], ["N", "8f", 0.1757, 0.4241, 0.6702], ["N", "8f", 0.2469, 0.0576, 0.9297], ["H", "8f", 0.0332, 0.4481, 0.6629], ["H", "8f", 0.1138, 0.3044, 0.7967], ["H", "8f", 0.1898, 0.1795, 0.141]], "relaxed_in": "r²SCAN+rVV10", "starting_structure": "a measured one from the Crystallography Open Database"}, "values": {"sites": {"Cd": {"Vzz_1e21_V_per_m2": 2.0, "asymmetry": 0.11}, "C1": {"Vzz_1e21_V_per_m2": 3.69, "asymmetry": 0.12}, "C2": {"Vzz_1e21_V_per_m2": 4.02, "asymmetry": 0.2}, "C3": {"Vzz_1e21_V_per_m2": -2.88, "asymmetry": 0.46}, "O1": {"Vzz_1e21_V_per_m2": -13.4, "asymmetry": 0.57, "isotope": "17O", "quadrupole_coupling_size_MHz": 8.31, "highest_NQR_line_MHz": 2.36}, "O2": {"Vzz_1e21_V_per_m2": -11.8, "asymmetry": 0.55, "isotope": "17O", "quadrupole_coupling_size_MHz": 7.31, "highest_NQR_line_MHz": 2.08}, "N1": {"Vzz_1e21_V_per_m2": -9.01, "asymmetry": 0.64, "Vzz_axis": "at 45° to its shortest bond (to N)", "isotope": "14N", "quadrupole_coupling_size_MHz": 4.45, "highest_NQR_line_MHz": 4.06}, "N2": {"Vzz_1e21_V_per_m2": -7.2, "asymmetry": 0.65, "Vzz_axis": "at 40° to its shortest bond (to C)", "isotope": "14N", "quadrupole_coupling_size_MHz": 3.56, "highest_NQR_line_MHz": 3.25}, "N3": {"Vzz_1e21_V_per_m2": -4.98, "asymmetry": 0.73, "Vzz_axis": "at 87° to its shortest bond (to C)", "isotope": "14N", "quadrupole_coupling_size_MHz": 2.46, "highest_NQR_line_MHz": 2.3}, "N4": {"Vzz_1e21_V_per_m2": -9.49, "asymmetry": 0.43, "Vzz_axis": "at 52° to its shortest bond (to N)", "isotope": "14N", "quadrupole_coupling_size_MHz": 4.69, "highest_NQR_line_MHz": 4.03}, "H1": {"Vzz_1e21_V_per_m2": 2.65, "asymmetry": 0.09, "isotope": "2H", "quadrupole_coupling_size_MHz": 0.183, "highest_NQR_line_MHz": 0.141}, "H2": {"Vzz_1e21_V_per_m2": 2.62, "asymmetry": 0.08, "isotope": "2H", "quadrupole_coupling_size_MHz": 0.181, "highest_NQR_line_MHz": 0.14}, "H3": {"Vzz_1e21_V_per_m2": 2.78, "asymmetry": 0.06, "isotope": "2H", "quadrupole_coupling_size_MHz": 0.192, "highest_NQR_line_MHz": 0.147}}}, "ground_state": {"method": "r²SCAN+rVV10", "program": "dft", "energy_above_hull_meV_per_atom": 278, "magnetic_order": "none"}, "notes_on_the_results": {"notes": ["By Löwdin's projections, N1's p orbital along the axis of Vzz holds 1.47 electrons, and the two across it 1.06 each on average; N2's p orbital along the axis of Vzz holds 1.54 electrons, and the two across it 1.15 each on average; N4's p orbital along the axis of Vzz holds 1.48 electrons, and the two across it 1.05 each on average. These counts move charge from anions to cations, so they compare only between sites with like neighbours, and to about 0.03 electron. In our tests such counts followed large changes of a gradient, but not always those of about 10%."]}, "run_times": {"this_property": ["r²SCAN+rVV10 single point with electric field gradients (50 atoms, 72 k-points): 24 s on 16 vCPUs (AMD EPYC).", "r²SCAN+rVV10 single point (50 atoms, 72 k-points): 31 s on 16 vCPUs (AMD EPYC).", "Together these used 15 vCPU-minutes."]}}